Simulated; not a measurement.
{"formula": "Cu2TiF8", "space_group": "C2/m", "property": "band gap", "method": {"name": "HSE06, without phonons or spin–orbit coupling", "program": "dft", "known_error": "In our tests on 44 magnetic insulators of 3d metals, HSE06 missed the measured gap, mostly an edge of absorption, by 0.7 eV on average, and was usually too wide."}, "notes": ["Whether the gap is direct is judged in the zone of the magnetic cell, which is twice as large as the crystal's primitive cell and folds its bands.", "Excitations within a partly filled d shell can absorb light far below this gap.", "The remaining notes are on the crystal's structure and ground state.", "r²SCAN+rVV10 can choose the wrong magnetic order, or give one to a crystal that really has none."], "structure": {"cell": {"a": 7.922, "b": 7.085, "c": 4.765, "beta": 102.99}, "sites": [["Cu", "4i", 0.3236, 0, 0.5292], ["Ti", "2a", 0, 0, 0], ["F", "4i", 0.171, 0, 0.784], ["F", "4i", 0.4438, 0, 0.2396], ["F", "8j", 0.1289, 0.1764, 0.2533]], "relaxed_in": "r²SCAN+rVV10", "starting_structure": "a calculated one from the Alexandria database"}, "values": {"band_gap_eV": 4.92, "gap_type": "indirect", "least_direct_gap_eV": 4.98, "sizes_of_the_largest_moments_within_atomic_spheres_μB": {"Cu": 0.81, "F": 0.12}}, "ground_state": {"method": "r²SCAN+rVV10", "program": "dft", "energy_above_hull_meV_per_atom": 85, "band_gap_eV": 1.72, "magnetic_order": "antiferromagnetic"}, "run_times": {"this_property": ["HSE06 single point with band energies (22 atoms, 30 k-points, bands at 6 k-points, spin-polarised): 51 s on 16 vCPUs (AMD EPYC)."]}}